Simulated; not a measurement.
{"reaction": "[NiBr2]2 → 2 NiBr2", "what": "Splitting the dimer of nickel dibromide, in the gas", "about": "Each species is calculated as one uncharged molecule in vacuum, in its lowest form found, whatever its form in a real solid, liquid or vapour. Molecules are chosen to fill series, and some have never been made.", "series": ["Splitting the dimer of MBr2, in the gas", "Splitting the dimer of NiZ2, in the gas"], "method": {"program": "The DFT code, in Gaussian basis sets, with all electrons and scalar relativity (X2C).", "structures": "Shapes, conformers and spins were searched with the learned potential OrbMol-v2. The lowest few of each spin were then relaxed in PBE0-D3(BJ), which also gave the harmonic vibrations. That used x2c-TZVPPall on C and H, and the energies' basis on other atoms.", "energies": "Single points on those structures, each with a search for lower electronic states, in x2c-TZVPPall (quadruple zeta from K on) with added diffuse functions, and with no counterpoise correction. Open shells are unrestricted, and so is a singlet where that lowers it. Each species has the spin that is lowest in ωB97M-V, which is the main method. ωB97M(2) is a double hybrid. Its second-order term can fail badly for a partly filled d shell, above all in the first row.", "thermal_terms": "An ideal gas at 1 bar, of rigid rotors with PBE0-D3(BJ)'s unscaled harmonic vibrations. The entropy of modes under about 100 cm⁻¹ is damped by Grimme's formula. Only one conformer counts, so entropies and free energies of floppy molecules are rough. All the methods share these terms, and the spin–orbit shift.", "charges_and_bond_orders": "Intrinsic charges and spin populations come from the DFT code's own form of intrinsic atomic orbitals, and bond orders are Wiberg–Mayer indices in similar orbitals.", "spin_orbit_coupling": "Only degenerate radicals' first-order lowering is counted, from their PBE0 orbitals, or for a free atom from the DFT code's built-in PBE atom."}, "check_against_measurements": "This reaction counts as unchecked, as the check had too few cases like it. On 20 measured enthalpies of splitting dimers (halides of Li, Na, K, Al, Ga, In, Sn and Fe, and Al2Me6), ωB97M-V is off by a mean of 5 kJ/mol (3.1%), and passes the marks that were set beforehand.", "check_of_the_search": "Of 139 random reactions that were searched again, with 2.5 times the effort and other random starts, 0 of 263 species and 2 of 32 saddles came out over 4 kJ/mol lower. The largest fall in a barrier was 41 kJ/mol (13%). The reaction enthalpies moved by a mean of 0.1 kJ/mol (0.04%). That leaves out 1 whose repeat hadn't ended.", "doubts": ["Some of these results are doubtful; see the notes after them."], "products_less_reactants": {"enthalpy_at_298_K_kJ_per_mol": {"ωB97M-V": 128.7, "PBE0-D3(BJ)": 131.8, "r²SCAN-D4": 126.1, "ωB97M(2)": 131.3}, "agreement": "The 4 values agree on its sign. They span 6 kJ/mol, or 4% of ωB97M-V's.", "no_value": {"CCSD(T)": "A species has opposed spins, which this run wasn't set up to hold."}, "its_parts_kJ_per_mol": {"ωB97M-V electronic energy": 131.2, "spin–orbit shift": -0.8, "PBE0-D3(BJ) zero-point energy": -1.8, "heating to 298 K": 0.2}, "PBE0-D3(BJ)_entropy_at_298_K_J_per_mol_K": 149, "ωB97M-V_Gibbs_energy_at_1_bar_kJ_per_mol": {"298 K": 84, "500 K": 53, "700 K": 22}, "D3(BJ)_dispersion's_part_of_PBE0's_value_kJ_per_mol": 16.4}, "ceilings_on_the_rate": {"method": "A rough ceiling, as no path was searched: the equilibrium constant, times the rate at which the two products would rejoin if every collision of hard spheres 5 Å across did so, and at most kT/h. A barrier to rejoining, a change of spin or the need to line up makes the real rate lower, perhaps by powers of ten. It's the forward rate alone, in the high-pressure limit, so a small molecule at a reactor's pressure can be far slower, and a surface far faster. The rates aren't checked against measurements, and an error of 10 kJ/mol changes one 8-fold at 300 °C. The methods share their entropies, whose error can be tenfold too, and isn't in the spread.", "200 °C": {"log10_of_the_rate_per_s": {"ωB97M-V": 3.0, "PBE0-D3(BJ)": 2.6, "r²SCAN-D4": 3.3, "ωB97M(2)": 2.7}, "spread_across_methods_in_powers_of_ten": 0.6, "in_ωB97M-V": {"set_by": "the products' parting", "ΔH_kJ_per_mol": 127, "log10_of_the_prefactor_of_exp(−ΔH/RT)_per_s": 17.0}}, "300 °C": {"log10_of_the_rate_per_s": {"ωB97M-V": 5.4, "PBE0-D3(BJ)": 5.2, "r²SCAN-D4": 5.7, "ωB97M(2)": 5.2}, "spread_across_methods_in_powers_of_ten": 0.5, "in_ωB97M-V": {"set_by": "the products' parting", "ΔH_kJ_per_mol": 126, "log10_of_the_prefactor_of_exp(−ΔH/RT)_per_s": 17.0}}, "400 °C": {"log10_of_the_rate_per_s": {"ωB97M-V": 7.2, "PBE0-D3(BJ)": 6.9, "r²SCAN-D4": 7.4, "ωB97M(2)": 7.0}, "spread_across_methods_in_powers_of_ten": 0.4, "in_ωB97M-V": {"set_by": "the products' parting", "ΔH_kJ_per_mol": 126, "log10_of_the_prefactor_of_exp(−ΔH/RT)_per_s": 16.9}}}, "species": [{"species": "[NiBr2]2", "name": "nickel dibromide dimer", "formula": "Br4Ni2", "spin": "singlet", "⟨S²⟩_in_ωB97M-V": 2.004, "spins_tried": ["singlet", "quintet"], "electronic_energies_of_other_low_spins_over_this_one_kJ_per_mol": {"quintet": {"ωB97M-V": 1.7, "PBE0-D3(BJ)": 2.2, "r²SCAN-D4": 3.4, "ωB97M(2)": 3.2}}, "starts_relaxed": {"by the learned potential": 54, "by DFT, until clearly higher": 6}, "in_PBE0-D3(BJ)": {"bonds_to_the_centre": [{"ligand": "Br", "count": 2, "distances_Å": {"Ni–Br": 2.218}, "bond_order": 0.74, "relaxed_force_constant_N_per_m": 205, "ligand's_intrinsic_charge_e": -0.54}, {"ligand": "Br", "count": 2, "binds": "bridging", "distances_Å": {"Ni–Br": [2.38, 2.38]}, "sum_of_those_bonds'_orders": 0.79, "ligand's_intrinsic_charge_e": -0.51}], "angles_degrees": {"Br–Ni–Br": [96, 128]}, "distance_between_the_centres_Å": 3.194, "bond_order_between_the_centres": 0.0, "centre's_charge_e": {"intrinsic": 1.05, "Bader": 0.96}, "centre's_intrinsic_spin_population": -1.64, "dipole_moment_D": 0.01, "highest_filled_level_eV": -8.33, "orbital_gap_eV": 4.04, "zero_point_energy_kJ_per_mol": 11.0, "entropy_at_298_K_J_per_mol_K": 460, "strongest_harmonic_infrared_bands_[cm⁻¹,km/mol]": [[186, 5], [246, 29], [339, 161]], "atoms_Å": "Ni 0.000 0.000 0.000; Br -0.735 0.915 -1.882; Br -0.057 0.908 2.199; Ni -0.167 -1.370 2.881; Br 0.573 -2.280 4.763; Br -0.113 -2.277 0.682"}}, {"species": "NiBr2", "name": "nickel dibromide", "formula": "Br2Ni", "spin": "triplet", "⟨S²⟩_in_ωB97M-V": 2.008, "spins_tried": ["singlet", "triplet"], "electronic_energies_of_other_low_spins_over_this_one_kJ_per_mol": {"broken-symmetry singlet (a mixture of spins, with ⟨S²⟩ = 1.01 in ωB97M-V)": {"ωB97M-V": 65.0, "PBE0-D3(BJ)": 55.0, "r²SCAN-D4": 53.8, "ωB97M(2)": 46.2}}, "starts_relaxed": {"by the learned potential": 14, "by DFT, until clearly higher": 7}, "in_PBE0-D3(BJ)": {"bonds_to_the_centre": [{"ligand": "Br", "count": 2, "distances_Å": {"Ni–Br": 2.19}, "bond_order": 0.77, "relaxed_force_constant_N_per_m": 224, "ligand's_intrinsic_charge_e": -0.52}], "angles_degrees": {"Br–Ni–Br": [180]}, "centre's_charge_e": {"intrinsic": 1.04, "Bader": 0.93}, "centre's_intrinsic_spin_population": 1.65, "dipole_moment_D": 0.0, "highest_filled_level_eV": -8.67, "orbital_gap_eV": 4.19, "zero_point_energy_kJ_per_mol": 4.6, "entropy_at_298_K_J_per_mol_K": 305, "strongest_harmonic_infrared_bands_[cm⁻¹,km/mol]": [[418, 98]], "atoms_Å": "Ni 0.000 0.000 0.000; Br -1.180 -1.802 -0.395; Br 1.182 1.801 0.397"}}], "notes_on_the_results": {"doubts": ["In ωB97M-V, [NiBr2]2 is a mixture of spins (⟨S²⟩ is 2.00, against 0.00 for a pure singlet), and its energy isn't corrected for that.", "In ωB97M-V the quintet of [NiBr2]2 is only 2 kJ/mol higher, which is too little to be sure of its spin."], "remarks": ["The dimer is bridged by 2 Br."]}, "run_times": ["search over shapes, conformers and spins, with the learned potential OrbMol-v2, 2 runs (3 to 6 atoms): 8 to 56 s each on 4 vCPUs (AMD EPYC, Intel Xeon).", "PBE0-D3(BJ) relaxations and vibrations, in the DFT code (6 atoms): 6,032 s on 16 vCPUs (AMD EPYC).", "single points in four functionals, with PBE0's charges and bond orders, in the DFT code, 2 runs (6 atoms): 830 to 1,100 s each on 8 vCPUs (AMD EPYC).", "PBE0-D3(BJ) relaxations and vibrations, in the DFT code (3 atoms): 3,116 s on 4 vCPUs (AMD EPYC).", "single points in four functionals, with PBE0's charges and bond orders, in the DFT code, 2 runs (3 atoms): 269 to 439 s each on 4 vCPUs (AMD EPYC).", "CCSD(T) in a triple-zeta basis, and MP2 in a quadruple-zeta one, in the DFT code (6 atoms): 1,358 s on 16 vCPUs (AMD EPYC).", "CCSD(T) in a triple-zeta basis, and MP2 in a quadruple-zeta one, in the DFT code, 2 runs (3 atoms): 152 to 170 s each on 8 vCPUs (AMD EPYC)."]}